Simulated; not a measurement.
{"series": "In in place of Sb at the dislocations of AlSb", "what_changes": "the dislocation", "about": "These values are gathered from the members' own records, and the series may have further members that aren't given here. A pair of members is compared in the methods that have both. The methods disagree on it if two put it in opposite orders, each by more than any stated margin, and it's otherwise too close to tell if one is within that margin. Signs are counted likewise. A percentage is null where the mean size is within the margin. Agreement between methods doesn't show that they're right.", "quantities": [{"quantity": "the binding energy at the best place found, with the Fermi level at mid-gap unless a note says otherwise, in eV (positive for attraction)", "methods_and_checks": ["Plane-wave PAW DFT, on periodic arrays of dislocations 1 to 4 nm apart. r²SCAN relaxed the structures, and the other methods are single points. This kind of calculation missed its small check against measurements. In Si, r²SCAN binds neutral O 44% and neutral B 90% more strongly than measured, and neutral Au 53% more weakly, though measurements average over sites. A weaker check of sites, mostly against images of nitride alloys, passed with 9 of 10: in eight cases in GaN, AlN and diamond (four from one experiment) r²SCAN puts the solute on the observed side of the core, as its size alone would, and in GaN it picks the dislocation that gathers more Al, but not the one that gathers more Mg. Binding energies in other hosts, and the charge levels, are unchecked."], "members": [{"member": "30° Shockley partial (Al core)", "note": "Its charge is 0 at the core and −1 in the perfect crystal.", "r²SCAN": 0.57, "HSE06": 0.65, "dielectric-dependent r²SCAN hybrid": 0.58}, {"member": "30° Shockley partial (Sb core)", "note": "Its charge is −2 at the core and −1 in the perfect crystal. Its record lists doubts.", "r²SCAN": 1.24, "HSE06": 1.24, "dielectric-dependent r²SCAN hybrid": 1.27}, {"member": "90° Shockley partial (Al core; double period)", "note": "Its charge is 0 at the core and −1 in the perfect crystal.", "r²SCAN": 0.95, "HSE06": 1.05, "dielectric-dependent r²SCAN hybrid": 0.97}, {"member": "90° Shockley partial (Sb core; double period)", "note": "Its charge is −2 at the core and −1 in the perfect crystal. Its Fermi level is 40% of the way up the gap. Its record lists doubts.", "r²SCAN": 1.75, "HSE06": 1.72, "dielectric-dependent r²SCAN hybrid": 1.74}], "agreement": {"margin": 0.03, "all methods": {"on_each_member's_sign": {"agree": 4, "disagree": 0}, "on_each_pair's_order": {"agree": 6, "disagree": 0}}, "HSE06 against r²SCAN": {"on_each_member's_sign": {"agree": 4, "disagree": 0}, "on_each_pair's_order": {"agree": 6, "disagree": 0}, "mean_difference": 0.0375, "mean_absolute_difference_as_percent_of_the_mean_size": 4.7, "mean_absolute_difference_in_changes_between_members_as_percent_of_their_mean_size": 12.3}, "dielectric-dependent r²SCAN hybrid against r²SCAN": {"on_each_member's_sign": {"agree": 4, "disagree": 0}, "on_each_pair's_order": {"agree": 6, "disagree": 0}, "mean_difference": 0.0125, "mean_absolute_difference_as_percent_of_the_mean_size": 1.6, "mean_absolute_difference_in_changes_between_members_as_percent_of_their_mean_size": 3.4}}}]}